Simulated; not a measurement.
{"formula": "CsYHgSe3", "space_group": "Cmcm", "property": "the gap and the moments in a hybrid functional", "method": {"name": "a hybrid functional, starting from the crystal as relaxed in r²SCAN+rVV10", "program": "dft", "settings": {"hybrid": "B3LYP"}, "run_in": "B3LYP", "as_run": ["The DFT code calculated the crystal as relaxed in r²SCAN+rVV10, with no atom moved, in B3LYP, which has 20% exact exchange at every range, with parameters fitted to molecules."], "in_general": "Bands and any moments are made self-consistent in the hybrid from the ground state's magnetic order, with atoms held and without spin–orbit coupling. The less a crystal screens, the more exact exchange it needs. In our tests against 125 nonmagnetic solids' measured gaps, HSE06 was mostly nearer where PBE0 gave under 5 eV, which averaged 0.5 too wide. PBE0 was nearer above. Beyond 6.5 eV both fell short. The DFT code gives the levels and the moments, and our own scripts find the band edges among them."}, "notes": ["The DFT code calculated the crystal as relaxed in r²SCAN+rVV10, with no atom moved, in B3LYP, which has 20% exact exchange at every range, with parameters fitted to molecules."], "values": {"band_gap_by_B3LYP_in_eV": 2.67}, "structure": {"cell": {"a": 4.237, "b": 15.836, "c": 11.044}, "sites": [["Cs", "4c", 0, 0.2563, 0.25], ["Y", "4a", 0, 0, 0], ["Hg", "4c", 0, 0.549, 0.25], ["Se", "4c", 0, 0.9401, 0.25], ["Se", "8f", 0, 0.3777, 0.5401]], "relaxed_in": "r²SCAN+rVV10", "starting_structure": "a measured one from the Crystallography Open Database"}, "notes_on_the_results": {"notes": ["Band gap (B3LYP): 2.67 eV, direct, at Γ. r²SCAN+rVV10's own gap is 1.84 eV, and direct."]}, "run_times": {"this_calculation": ["B3LYP single point with band energies (12 atoms, 24 k-points, bands at 2 k-points): 26 s on 16 vCPUs (AMD EPYC)."]}}